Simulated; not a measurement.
{"formula": "Ge5Se6", "space_group": "C2/m", "property": "relaxed structure and formation energy", "method": {"name": "r²SCAN", "program": "dft", "known_error": "On compounds other than oxides and halides in our tests, it missed measured formation enthalpies by 0.06 eV per atom and volumes by 1.6% on average. Its competing phases and elements may have used any of our builds. Put on one zero, their energies agreed within 0.13 meV per atom in nine of ten, but about one magnetic run in fifty ended in another state."}, "notes": ["The hull is built from a list of measured and predicted phases of these elements, in the same method. Most of those were relaxed by a learned potential and then loosely by DFT, which in a few left the potential's cell as it was.", "The states at the Fermi level are averaged over about 0.1 eV.", "A label such as Ge1 counts that element's sites, in the structure's order.", "The formation energy is relative to diamond Ge and trigonal Se.", "Our list of phases has no other structure of this formula, so none was compared."], "caution": "Some of these results are doubtful; see the notes after them.", "structure": {"cell": {"a": 6.703, "b": 11.729, "c": 6.752, "beta": 109.16}, "sites": [["Ge", "2a", 0, 0, 0], ["Ge", "4g", 0, 0.3206, 0], ["Ge", "4h", 0, 0.1548, 0.5], ["Se", "4i", 0.2404, 0, 0.7431], ["Se", "8j", 0.2434, 0.1685, 0.2447]], "relaxed_in": "r²SCAN", "before_relaxation": {"source": "a calculated one from the Alexandria database", "space_group": "C2/m", "cell": {"a": 6.754, "b": 11.795, "c": 6.813, "beta": 108.82}, "sites": [["Ge", "2a", 0, 0, 0], ["Ge", "4g", 0, 0.3222, 0], ["Ge", "4h", 0, 0.1563, 0.5], ["Se", "4i", 0.2412, 0, 0.744], ["Se", "8j", 0.2436, 0.1685, 0.2446]]}}, "values": {"formation_energy_eV_per_atom": -0.147, "energy_above_hull_meV_per_atom": 113, "cohesive_energy_eV_per_atom": 3.29, "band_gap_eV": 0.0, "states_at_fermi_level_per_eV_per_atom": 0.38, "unenhanced_sommerfeld_coefficient_mJ_per_K2_per_mol_of_atoms": 0.9, "density_g_per_cm3": 5.54, "volume_Å3_per_atom": 22.79, "magnetic_order": "none", "dimensions_of_bonding": 3, "is_polar": false, "nearest_neighbours_Å": {"Ge–Se": 2.61}, "neighbours": {"Ge1": "6 Se (2 at 2.73 and 4 at 2.74 Å) [GeSe₆ octahedron]", "Ge2": "6 Se (2 at 2.61, 2 at 2.75 and 2 at 2.91 Å) [GeSe₆ octahedron, uneven bonds, angles 87 to 94°]", "Ge3": "6 Se (2 at 2.62, 2 at 2.74 and 2 at 2.88 Å) [GeSe₆ octahedron, angles 87 to 94°]", "Se1": "5 Ge (2 at 2.62, 1 at 2.73 and 2 at 2.91 Å)", "Se2": "5 Ge at 2.61 to 2.88 Å"}, "shortest_distances_of_other_pairs_Å": {"Ge–Ge": 3.63}, "lowest_mixture_of_other_formulas": [{"formula": "GeSe2", "space_group": "P2_1/c", "share_of_atoms": 0.818, "formation_energy_eV_per_atom": -0.317, "structure_is_from": "the Materials Project"}, {"formula": "Ge", "share_of_atoms": 0.182}], "energy_above_that_mixture_meV_per_atom": 113}, "notes_on_the_results": {"notes": ["A learned potential took the relaxation's first steps, and DFT finished it. Its relaxation looked for no distortion of lower symmetry, except any that an order of spins or orbitals brings. A separate calculation of its harmonic phonons, in the same method, gave an imaginary mode. That may mean that the crystal would distort at 0 K, but in a metal or a magnet it can also be only an error of that calculation. These values are for the structure as given.", "Through their 6 Se, Ge1 and Ge2 each share edges with 10 Ge, and corners with 4 Ge (Ge–Se–Ge 178 to 180°). Through its 6 Se, Ge3 shares edges with 9 Ge, and corners with 6 Ge (Ge–Se–Ge 178 to 180°).", "No moments survive from a start with parallel spins."]}, "run_times": {"relaxation_and_ground_state": ["The learned potential PET-MAD, first guess at the structure, which DFT may not use (11 atoms): 11 s on 4 vCPUs (AMD EPYC).", "r²SCAN single point, 2 runs (11 atoms): 10 s (36 k-points, spin-polarised) and 15 s (135 k-points, light settings) on 4 vCPUs (AMD EPYC).", "r²SCAN single point, 2 runs (11 atoms): 6 s (135 k-points, spin-polarised, light settings) and 13 s (360 k-points) on 16 vCPUs (AMD EPYC).", "r²SCAN relaxation, 2 runs (11 atoms, 5 steps): 18 s (180 k-points) and 27 s (360 k-points) on 16 vCPUs (AMD EPYC).", "r²SCAN single point with band energies (11 atoms, 192 k-points, bands at 269 k-points): 20 s on 16 vCPUs (AMD EPYC).", "Together these used 25 vCPU-minutes."]}}